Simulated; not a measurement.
{"property": "migration barrier, by several methods", "host": "HfO2", "host_structure": "monoclinic", "defect": "interstitial Ti", "charge": 2, "unpaired_electrons": 0, "definition": "The highest point of the lowest path that was found on which the guest can travel without end in at least one direction, counted from the defect's lowest form (a form is a relaxed local minimum), at a fixed charge and spin. As for diffusion in equilibrium, the path needn't pass through that form, though a guest that starts there has to get out of it first. The guest may take a host atom's site while that atom stays beside it (within 3.3 Å for the lowest form, unless the path has a lower one, and about 4.7 Å on the way, or 0.3 Å more in the larger cell). It leaves out the energy to form the defect, and any trapping at others. That path is r²SCAN's, for travel along [1 0 1]. A rough first look in r²SCAN tried the charges +4, +3 and +2. This one was taken as the lowest of those over part of the gap. It needn't be the stable one at a given Fermi level.", "in_every_method": "The structures are r²SCAN's, in fixed supercells on the host's r²SCAN lattice, and the other methods' values are at those. A method shares the doubts of those that it builds on. There is no zero-point, thermal or spin–orbit term, and the two functionals have no added dispersion term. The values are for supercells with no spin polarisation, and a state with opposite moments on two parts of the defect can be lower. A charged cell has a uniform background, and no correction, which would nearly cancel in a barrier.", "check_against_measurements": "The only measured barriers of interstitials in oxides were of H, Li and He in TiO₂, SnO₂ and In₂O₃. The methods agreed far better with each other than with those. The search can miss a lower form or path, which no later method would mend, and a measured barrier can include trapping or be along a harder direction.", "methods": [{"method": "r²SCAN", "program": "dft", "how": "Plane-wave PAW DFT, on the host's r²SCAN lattice, with the supercell fixed and all atoms free. Forms were relaxed from many starts and joined by climbing-image elastic bands, in r²SCAN at 420 eV, in 96 sites with one mean-value k-point. The search then went on from its low forms and hops in 240 sites with the Γ point. In all it took 280 relaxations and 178 bands in r²SCAN. r²SCAN's barrier is from single points on the deciding structures, at 520 eV with one mean-value k-point. Those runs were made earlier, and aren't among the times below.", "known_error": "It missed 5 measured barriers in oxides by 0.42 eV on average (at worst 1.16 too low).", "doubts": ["Some of these results are doubtful; see the notes after them."], "barrier_eV": 2.81, "notes_on_the_results": {"doubts": ["If the spin changes on the way, to 2 unpaired electrons, the barrier in r²SCAN could be as low as 2.66 eV. The crossing between the spins wasn't calculated.", "If the spin changes on the way, to 2 unpaired electrons, the barrier in HSE06 could be as low as 2.61 eV. The crossing between the spins wasn't calculated. That was in the earlier runs, in which HSE06 also relaxed the structures."]}}, {"method": "HSE06", "program": "dft", "how": "r²SCAN's value, plus the change from r²SCAN to HSE06 in self-consistent single points, in 96 sites at 520 eV with one mean-value k-point.", "known_error": "It missed 5 measured barriers in oxides by 0.44 eV on average (at worst 1.17 too low).", "barrier_eV": 2.83}, {"method": "RPA+ on r²SCAN's orbitals", "program": "dft", "how": "r²SCAN's value, plus the change from r²SCAN to exact exchange with random-phase correlation and a local short-range correction, evaluated once on r²SCAN's orbitals. That is for the whole cell of 96 sites at 500 eV, without the cores' correlation, at the one k-point (½, ½, 0).", "known_error": "It missed 5 measured barriers in oxides by 0.47 eV on average (at worst 1.16 too low). Another k-point moved its change by up to 0.24 eV in a test with a small gap, and by 0.03 or less in four others.", "barrier_eV": 2.95, "each_run_with_its_scf": ["77.8 minutes on 60 vCPUs, with 39 GiB", "37.5 minutes on 60 vCPUs, with 39 GiB"]}, {"method": "RPA+ on HSE06's orbitals", "program": "dft", "how": "HSE06's value, plus the change from HSE06 to exact exchange with random-phase correlation and a local short-range correction, evaluated once on HSE06's orbitals. That is for the whole cell of 96 sites at 500 eV, without the cores' correlation, at the one k-point (½, ½, 0).", "known_error": "It missed 5 measured barriers in oxides by 0.47 eV on average (at worst 1.16 too low). Other k-points moved its change by up to 0.05 eV in five hops in Si and Ge.", "barrier_eV": 2.99, "each_run_with_its_scf": ["67.7 minutes on 60 vCPUs, with 62 GiB", "83.2 minutes on 60 vCPUs, with 63 GiB"]}, {"method": "CCSD(T) embedded in RPA+", "program": "dft", "how": "The value in RPA+ on HSE06's orbitals, plus the change when coupled cluster with singles, doubles and perturbative triples replaces it for a region around the defect, in the same cell and at the same k-point. It keeps about 8 to 11 virtual natural orbitals for each occupied one, with an MP2 correction for more. The rest of the crystal stays in RPA+.", "known_error": "It missed 5 measured barriers in oxides by 0.46 eV on average (at worst 1.13 too low). A larger region or more virtual orbitals moved it by up to 0.03 eV in five simple closed-shell hops.", "why_null": "It wasn't run, since a region of whole shells, with all the nearest neighbours of the atoms that change, would have over about 48 occupied orbitals, the limit that was set for these machines' memory.", "barrier_eV": null}], "structures": {"about": "r²SCAN's places in the smaller cell, in Å, of the atoms near the change, at the minimum and then at the saddle, where like atoms are paired by nearness. The saddle needn't lie beside the minimum, so the arrows needn't show a single hop, and an atom's periodic image may be nearer to the guest than the place that is shown.", "unit_cell_ang": [[5.114, 0.0, 0.0], [0.0, 5.182, 0.0], [-0.871, 0.0, 5.223]], "supercell_ang": [[-1.741, 0.0, 10.446], [9.357, 0.0, 5.223], [-0.871, 10.363, 5.223]], "atoms": ["Ti 0.00 0.00 0.00 → -0.70 0.35 -1.80", "Hf -0.81 -0.20 -3.72 → -0.40 -0.03 -4.38", "O -0.10 -0.83 -1.73 → 0.29 -1.16 -1.58", "O -1.86 1.33 -2.50 → -1.97 1.59 -2.52", "O 0.11 0.82 1.73 → -0.03 0.98 1.93", "O 0.36 -1.75 -4.36 → 0.46 -1.78 -4.48", "O 0.52 1.75 -0.86 → 0.42 1.60 -0.74", "O -0.52 -1.74 0.86 → -0.48 -1.74 0.85", "O -1.44 1.26 -5.10 → -1.59 1.35 -5.24", "O 0.97 0.85 -3.47 → 0.84 0.94 -3.09", "O -2.36 -1.36 -2.70 → -2.11 -1.18 -2.67", "O -1.95 -1.24 -5.29 → -1.89 -1.26 -5.44", "O 1.39 1.75 -6.09 → 1.06 1.31 -5.69", "O -2.18 1.20 0.10 → -2.22 1.19 -0.01", "O 2.18 -1.21 -0.10 → 2.43 -1.30 -0.04", "Hf -1.87 -0.25 1.69 → -1.68 -0.25 1.53", "Hf 1.87 0.25 -1.69 → 1.96 0.17 -1.44", "Hf -3.44 0.19 -1.53 → -3.51 0.21 -1.56", "Hf -1.25 2.83 -1.10 → -1.30 3.02 -1.06", "Hf -1.31 -2.50 -1.10 → -1.22 -2.49 -1.03", "Hf 1.31 2.50 1.10 → 1.21 2.37 1.11", "O 0.78 -0.85 -6.98 → 0.83 -0.95 -7.06", "O -2.83 -1.28 -0.08 → -2.78 -1.28 -0.14", "O 2.83 1.28 0.08 → 2.81 1.27 0.14", "Hf -0.38 -2.41 -6.26 → -0.34 -2.46 -6.38", "Hf 1.25 -2.84 1.10 → 1.23 -2.84 1.12"]}, "run_times": ["r²SCAN single point, in the DFT code, 2 runs (97 atoms): 18 to 19 s each on 16 vCPUs (AMD EPYC).", "HSE06 single point, in the DFT code, 2 runs (97 atoms): 88 to 127 s each on 16 vCPUs (AMD EPYC).", "RPA+ single point on r²SCAN's orbitals, in the DFT code, 2 runs (97 atoms): 2,254 to 4,670 s each on 60 vCPUs (AMD EPYC, Intel Xeon).", "RPA+ single point on HSE06's orbitals, in the DFT code, 2 runs (97 atoms): 4,063 to 4,993 s each on 60 vCPUs (Intel Xeon)."]}